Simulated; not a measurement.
{"formula": "Co3Ge2", "space_group": "Cmcm", "property": "Bader charges", "method": {"name": "r²SCAN, with Bader's analysis of the density", "program": "our DFT code", "known_error": "In our tests on over 100 crystals, our DFT code's and VASP's mean charges of an element differed by 0.01 e in the median, and by about 0.3 e at most, in perchlorates, where our DFT code's match a calculation with all the electrons."}, "notes": ["Sites are numbered by element in the order of the structure's list, and are given only where an element's atoms differ by 0.05 e or more.", "A Bader charge is not an oxidation state: in a salt it's usually smaller, and in an alloy it also counts how the atoms share the space.", "Our own script averages the atoms' charges, and gives any maximum of the density on a bond between two like atoms of a non-metal or metalloid to those atoms.", "Electrons between the atoms, as in an electride, count as an atom's unless the density has a maximum there.", "The remaining notes are on the crystal's structure and ground state.", "r²SCAN puts the magnetic metals Cr, Fe and Co too low in energy beside many of their compounds, so one that has been made can seem unstable, most of all where that element is among its competing phases.", "r²SCAN can give a metal moments that are too large, or that the real one lacks, and can choose the wrong order."], "caution": "The crystal's structure or ground state is in some doubt; see the notes after the results.", "structure": {"cell": {"a": 2.916, "b": 11.761, "c": 7.291}, "sites": [["Co", "4c", 0, 0.471, 0.25], ["Co", "8f", 0, 0.3382, 0.5588], ["Ge", "4a", 0, 0, 0], ["Ge", "4c", 0, 0.2701, 0.25]], "relaxed_in": "r²SCAN", "starting_structure": "a calculated one from the Alexandria database"}, "values": {"mean_charges_e": {"Co": -0.01, "Ge": 0.01}, "charges_of_unlike_sites_e": {"Co1": -0.08, "Co2": 0.02}, "mean_basin_volumes_Å3": {"Co": 11.6, "Ge": 13.8}}, "ground_state": {"method": "r²SCAN", "program": "our DFT code", "energy_above_hull_meV_per_atom": 142, "magnetic_order": "ferrimagnetic"}, "notes_on_the_results": {"notes": ["The remaining notes are on the crystal's structure and ground state.", "Another structure of this formula, one from OQMD in space group R-3m, lies 83 meV per atom below the crystal."]}, "run_times": {"this_property": ["Our DFT code, r²SCAN single point with Bader charges (10 atoms, 900 k-points, spin-polarised): 41 s on 16 vCPUs (AMD EPYC)."]}}